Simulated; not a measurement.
{"formula": "Gd2GeMoO8", "space_group": "I-4", "property": "Bader charges", "method": {"name": "r²SCAN, with Bader's analysis of the density", "program": "our DFT code", "known_error": "In our tests on over 100 crystals, our DFT code's and VASP's mean charges of an element differed by 0.01 e in the median, and by about 0.3 e at most, in perchlorates, where our DFT code's match a calculation with all the electrons."}, "notes": ["Sites are numbered by element in the order of the structure's list, and are given only where an element's atoms differ by 0.05 e or more.", "A Bader charge is not an oxidation state: in a salt it's usually smaller, and in an alloy it also counts how the atoms share the space.", "Our own script averages the atoms' charges, and gives any maximum of the density on a bond between two like atoms of a non-metal or metalloid to those atoms.", "The remaining notes are on the crystal's structure and ground state.", "The gap in r²SCAN is typically 20 to 30% too narrow, by our tests.", "r²SCAN can choose the wrong magnetic order, or give one to a crystal that really has none."], "structure": {"cell": {"a": 5.143, "c": 11.192}, "sites": [["Gd", "2a", 0, 0, 0], ["Gd", "2c", 0, 0.5, 0.25], ["Ge", "2b", 0, 0, 0.5], ["Mo", "2d", 0, 0.5, 0.75], ["O", "8g", 0.1522, 0.2445, 0.8313], ["O", "8g", 0.1632, 0.7589, 0.4141]], "relaxed_in": "r²SCAN", "starting_structure": "a calculated one from the Materials Project"}, "values": {"mean_charges_e": {"Gd": 2.25, "Ge": 2.45, "Mo": 2.81, "O": -1.22}, "charges_of_unlike_sites_e": {"O1": -1.1, "O2": -1.34}, "mean_basin_volumes_Å3": {"Gd": 13.7, "Ge": 7.3, "Mo": 9.4, "O": 13.0}}, "ground_state": {"method": "r²SCAN", "program": "our DFT code", "energy_above_hull_meV_per_atom": 0, "magnetic_order": "ferrimagnetic"}, "notes_on_the_results": {"notes": ["The remaining notes are on the crystal's structure and ground state.", "Its opposed Gd moments are equal, as in an antiferromagnet, and it counts as ferrimagnetic only because no symmetry relates their sites."]}, "run_times": {"this_property": ["Our DFT code, r²SCAN single point with Bader charges (12 atoms, 256 k-points, spin-polarised): 1.8 min on 4 vCPUs (AMD EPYC)."]}}